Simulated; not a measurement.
{"formula": "Zr3Se4", "space_group": "P6_3/m", "property": "optical response and colour of a metal", "method": {"name": "r²SCAN+rVV10", "program": "dft", "known_error": "In our tests on 21 metals, its reflectance near 633 nm missed the measured one by 4 percentage points in the median, but by 19 to 28 in copper, TiN and AuAl₂, and in an earlier test by 38 in VN."}, "notes": ["The spectrum is that of independent particles, without local fields or spin–orbit coupling. The free electrons' damping isn't calculated, but taken as 0.1 eV. The transitions between bands are smeared by 0.1 eV, and their lifetimes, which would smooth peaks and dips, are left out.", "A reflectance is a flat surface's at normal incidence, and the colour is that of its mirror reflection in daylight. They and ε are means over polarisations. The film is free-standing and has that mean ε, and the sunlight is AM1.5G. The sphere is far smaller than the wavelength, and a value for a range is a mean over photon energy. The dip is the lowest clear local minimum from 390 to 750 nm, and its place is only rough.", "The lowest plasmon is taken as the first energy at which ε₁ rises through zero with an ε₂ under 2, or under 5 if that zero is sharp. The strongest peak of energy loss can lie far higher. Over 8 eV ε₁ often grazes zero, so the plasmon can be many eV wide, and another zero could have counted. Its energy hasn't been tested against measurement."], "caution": "The crystal's structure or ground state is in some doubt; see the notes after the results.", "structure": {"cell": {"a": 10.417, "c": 3.741}, "sites": [["Zr", "6h", 0.4874, 0.1305, 0.25], ["Se", "2c", "1/3", "2/3", 0.25], ["Se", "6h", 0.351, 0.2995, 0.25]], "relaxed_in": "r²SCAN+rVV10", "starting_structure": "a guess, made by putting other elements into another crystal's structure, and relaxing or resizing it with learned potentials"}, "values": {"unscreened_plasma_energy_of_free_electrons_eV": 1.86, "least_unscreened_plasma_energy_over_polarisations_eV": 1.66, "polarisation_of_plasmon_and_onset": "across c", "lowest_plasmon_eV": 19.17, "interband_onset_eV": null, "reflectance_percent": {"450 nm": 28, "550 nm": 28, "633 nm": 28, "650 nm": 29}, "permittivity_at_633_nm": {"ε1": 1.8, "ε2": 5.6}, "dip_in_reflectance": {"wavelength_nm": 600, "reflectance_percent": 26}, "interband_ε2": {"0.5 eV": 34, "0.75 eV": 27, "1 eV": 27, "1.25 eV": 21, "1.5 eV": 9.4, "2 eV": 5.5, "3 eV": 6.9, "5 eV": 7.2}, "colour_CIELAB": {"L*": 60, "a*": -2, "b*": -1, "C*": 2}, "sunlight_absorbed_by_an_opaque_piece_percent": 57, "daylight_through_a_10_nm_film_percent": 54, "width_of_hyperbolic_range_eV": 0.0, "absorption_of_a_small_sphere_in_water_um2_per_um3": {"400 to 700 nm": 19, "700 to 1350 nm": 12}, "mean_interband_ε2_from_800_to_2500_nm": 24}, "ground_state": {"method": "r²SCAN+rVV10", "program": "dft", "energy_above_hull_meV_per_atom": 41, "magnetic_order": "none"}, "notes_on_the_results": {"notes": ["The free electrons' plasma energy is 1.86 eV (2.0 across c and 1.7 along c). The plasmon is given for light polarised across c, where the crystal conducts best. That polarisation's ε₁ first rises through zero at 0.51 eV, but with an ε₂ of 26 that is too damped to count as a plasmon. The lowest zero that is sharp, or has little loss, is the plasmon at 19.17 eV.", "Up to 8 eV, the mean ε₂ of the transitions between bands has local peaks of 7.0 at 2.9 eV and 7.8 at 5.9 eV. For light polarised across c, the ε₂ of the transitions between bands is already over 1 at 0.3 eV, the lowest energy that is looked at, so no onset is given. A clear window, in which it stays under 1 just above the plasmon, is looked for only where the plasmon lies under 5 eV.", "Between 0.5 and 5 eV, a small sphere of it in water absorbs with its most prominent peak at 3.65 eV, where its cross-section for each volume is 34 μm² per μm³ and ε is 1.9 + 5.6i for the polarisation that absorbs most. The sphere's plasmon needs ε₁ near −3.5 and a small ε₂.", "From 6.56 eV to 7.21 eV, ε₁ is negative for one polarisation and positive for another, and that is the widest of several such stretches. But to count as hyperbolic it has to be larger in size than ε₂ in both, and no such range is 0.05 eV wide. Within that stretch it comes nearest at 6.92 eV, where ε is 1.8 + 7.1i across c and −0.68 + 5.6i along c.", "The remaining notes are on the crystal's structure and ground state.", "Learned potentials relaxed some other structures of this formula and put them higher, and DFT didn't calculate them, so one may still be lower."]}, "run_times": {"this_property": ["r²SCAN+rVV10 single point with independent-particle optics (14 atoms, 300 k-points, 127 empty bands): 75 min on 16 vCPUs (AMD EPYC)."]}}